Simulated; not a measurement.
{"formula": "Ca2Si5N8", "space_group": "Cc", "property": "Seebeck coefficient against doping and temperature", "of": {"carriers": "electrons"}, "method": {"name": "Boltzmann equation at a constant relaxation time, on HSE06's bands with spin–orbit coupling, as our own script fitted them to its levels and r²SCAN's", "program": "The DFT code and BoltzTraP2 26.3.1", "known_error": "In our only tests with gaps over 1 eV in r²SCAN, on three oxides and TiCoSb, whose gaps reach 2.2 eV, it fell short of all 14 measured coefficients, typically by a third. Our checks add no k-points between the lines that a note describes, so a value can occasionally be off by several times what they show, above all where many bands cross near an edge, as in a supercell."}, "notes": ["Each mass is that of one parabolic band with as many electrons and the same conductivity or Seebeck coefficient.", "The values without an axis are for grains of all orientations side by side. In so low a symmetry the axes are the conductivity's principal ones, which are found anew at each doping and temperature.", "While one sign of carrier conducts, the coefficient depends on how the relaxation time changes with energy, and not on its length. The second set of values has scattering in proportion to the density of states, which in doped crystals missed measurements by more, nearly always falling short, and sometimes had the wrong sign.", "The highest power factor is sought among the dopings of 10¹⁷ to 10²¹ per cm³ that give the coefficient the carriers' own sign, and leave the Fermi level within 0.5 eV of the gap.", "Doping only moves the Fermi level in the static crystal's bands, which is crude at 10²¹ per cm³. Phonon drag and polarons are left out, and whether the crystal can be so doped or so heated isn't calculated.", "The remaining notes are on the crystal's structure and ground state.", "The gap in r²SCAN is typically 20 to 30% too narrow, by our tests."], "caution": "Some of these results are doubtful; see the notes after them.", "structure": {"cell": {"a": 14.338, "b": 5.599, "c": 9.679, "beta": 111.99}, "sites": [["Ca", "4a", 0, 0.2361, 0], ["Ca", "4a", 0.1093, 0.2464, 0.6957], ["Si", "4a", 0.0571, 0.1941, 0.3511], ["Si", "4a", 0.2538, 0.0034, 0.061], ["Si", "4a", 0.2552, 0.2904, 0.3159], ["Si", "4a", 0.3549, 0.4977, 0.124], ["Si", "4a", 0.3618, 0.208, 0.866], ["N", "4a", 0.1283, 0.0098, 0.4944], ["N", "4a", 0.1306, 0.3437, 0.271], ["N", "4a", 0.2949, 0.258, 0.1677], ["N", "4a", 0.295, 0.017, 0.4138], ["N", "4a", 0.3027, 0.2476, 0.6737], ["N", "4a", 0.3331, 0.4859, 0.9329], ["N", "4a", 0.4803, 0.4968, 0.7155], ["N", "4a", 0.4861, 0.1395, 0.9275]], "relaxed_in": "r²SCAN", "starting_structure": "a calculated one from the Materials Project"}, "values": {"net_doping_per_cm3": [1e+18, 1e+19, 1e+20, 1e+21], "seebeck_coefficient_microvolt_per_K": {"300 K": [-415, -224, -74, null], "600 K": [-506, -310, -133, -31], "900 K": [-560, -363, -178, -51]}, "seebeck_coefficient_with_scattering_by_density_of_states_microvolt_per_K": {"300 K": [-368, -180, -44, null], "600 K": [-454, -259, -88, 21], "900 K": [-503, -306, -122, 17]}, "seebeck_coefficient_by_axis_microvolt_per_K": {"best conducting": {"300 K": [-415, -223, -73, null], "600 K": [-504, -308, -131, -48], "900 K": [-557, -360, -174, -73]}, "second": {"300 K": [-416, -225, -76, null], "600 K": [-509, -313, -137, -30], "900 K": [-566, -369, -185, -47]}, "third": {"300 K": [-415, -223, -73, null], "600 K": [-504, -309, -132, -7], "900 K": [-557, -360, -173, -21]}}, "conductivity_over_relaxation_time_1e18_per_ohm_m_s": {"300 K": [0.05, 0.5, 4.6, null], "600 K": [0.047, 0.47, 4.4, 27], "900 K": [0.044, 0.43, 4.1, 25]}, "conductivity_over_relaxation_time_by_axis_1e18_per_ohm_m_s": {"best conducting": {"300 K": [0.056, 0.56, 5.1, null], "600 K": [0.052, 0.52, 4.8, 32], "900 K": [0.048, 0.47, 4.5, 31]}, "second": {"300 K": [0.049, 0.48, 4.6, null], "600 K": [0.047, 0.46, 4.4, 29], "900 K": [0.044, 0.44, 4.2, 27]}, "third": {"300 K": [0.046, 0.45, 4.2, null], "600 K": [0.043, 0.42, 3.9, 20], "900 K": [0.039, 0.39, 3.6, 18]}}, "fermi_level_above_the_conduction_band_bottom_eV": {"300 K": [-0.06, 0.01, 0.13, null], "600 K": [-0.17, -0.05, 0.12, 0.49], "900 K": [-0.32, -0.13, 0.08, 0.47]}, "conductivity_mass_in_electron_masses": {"300 K": [0.56, 0.57, 0.61, null], "600 K": [0.6, 0.6, 0.64, 1.0], "900 K": [0.65, 0.65, 0.69, 1.1]}, "seebeck_mass_in_electron_masses": {"300 K": [0.54, 0.55, 0.55, null], "600 K": [0.55, 0.55, 0.56, 0.52], "900 K": [0.56, 0.56, 0.57, 0.58]}, "highest_power_factor_over_relaxation_time_1e10_W_per_m_K2_s": {"300 K": 3.0, "600 K": 7.8, "900 K": 13}, "doping_at_that_power_factor_per_cm3": {"300 K": 3e+19, "600 K": 9e+19, "900 K": 2e+20}, "seebeck_coefficient_at_that_power_factor_microvolt_per_K": {"300 K": -137, "600 K": -141, "900 K": -148}, "gap_of_these_bands_eV": 4.67}, "ground_state": {"method": "r²SCAN", "program": "dft", "energy_above_hull_meV_per_atom": 0, "magnetic_order": "none"}, "notes_on_the_results": {"notes": ["The bands are r²SCAN's, corrected by a fit to HSE06's own levels at 36 k-points. Near the edges the fit misses a point that is left out of it by about 6 meV, on average.", "The bands have a gap of 4.67 eV, against a gap of 3.80 eV in r²SCAN with spin–orbit coupling.", "Within 0.3 eV of their bottom, the conduction bands have minima at Γ (one valley).", "The sums count the calculated bands' states within 1.2 eV of the band edges, with BoltzTraP2's limit on the Fermi function's argument (fd._FD_XMAX) set to 60. For the second set, our script finds the mean squared velocity at each energy in bins of 0.005 meV, on up to eight randomly shifted k-meshes.", "BoltzTraP2 interpolated the bands from 2,114 k-points that symmetry leaves distinct, and misses further points near the edges by about 1 meV. The crystal's lattice planes lie up to 9.0 Å apart, so each k-point near a band edge was put on a line of 16 across the zone, at right angles to those planes. As a check, the sums were repeated with lines of half as many, and with a Fourier series that is smoother from one line to the next, each time with other random shifts. That changes the given tables of Seebeck coefficients and conductivities by 4% or less, with a coefficient's size taken as at least 86 μV/K and at most 500.", "A null Seebeck coefficient at one doping is where the Fermi level would lie over 0.5 eV beyond the gap, which wasn't calculated."]}, "run_times": {"this_property": ["r²SCAN+SOC single point with band energies, 28 runs (30 atoms, 30 k-points): from 32 s (bands at 6 k-points) to 12 min (bands at 90 k-points) on 16 vCPUs, summing to 1.9 h.", "Gaussian-process model of a hybrid's correction to the bands, 3 runs: 2 s each on 4 vCPUs (AMD EPYC), summing to 6 s.", "HSE06+SOC single point with band energies, 3 runs (30 atoms, 12 k-points, light settings): from 3.2 min to 6.8 min (both of those: bands at 9 k-points) on 32 vCPUs (AMD EPYC), summing to 14 min.", "BoltzTraP2, band interpolation and Boltzmann transport, 3 runs (30 atoms, 24 bands): from 29 s (1,066 irreducible k-points) to 52 s (2,114 irreducible k-points) on 4 vCPUs (AMD EPYC), summing to 2.1 min.", "BoltzTraP2, band interpolation and search for valleys (30 atoms, 24 bands, 227 irreducible k-points): 3 s on 4 vCPUs (AMD EPYC).", "Together these used 38 vCPU-hours."]}}